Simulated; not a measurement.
{"formula": "La3Co2Ga9", "space_group": "Immm", "property": "altermagnetism and spin splitting", "method": {"name": "r²SCAN", "program": "dft", "known_error": "Its classing of a given order agreed with a second analysis for all 137 antiferromagnets in our tests, so it is as sure as the calculated order and structure."}, "notes": ["In the calculated order, spins are parallel out to 5.69 Å, and opposed in all of the Co–Co pairs at 5.95 Å and in half at 6.84 Å. The real crystal's pattern can be another.", "The remaining notes are on the crystal's structure and ground state.", "r²SCAN puts the magnetic metals Cr, Fe and Co too low in energy beside many of their compounds, so one that has been made can seem unstable, most of all where that element is among its competing phases.", "A non-collinear magnetic order, of which none was calculated, may be lower.", "r²SCAN can give a metal moments that are too large, or that the real one lacks, and can choose the wrong order."], "structure": {"cell": {"a": 4.333, "b": 9.634, "c": 12.769}, "sites": [["La", "2a", 0, 0, 0], ["La", "4i", 0, 0, 0.3056], ["Co", "4h", 0, 0.1914, 0.5], ["Ga", "2d", 0.5, 0, 0.5], ["Ga", "8l", 0, 0.2822, 0.1316], ["Ga", "8l", 0, 0.3582, 0.3472]], "relaxed_in": "r²SCAN", "starting_structure": "a calculated one from the Alexandria database"}, "values": {"is_altermagnet": false, "largest_spin_moment_within_a_sphere_μB": 1.51}, "ground_state": {"method": "r²SCAN", "program": "dft", "energy_above_hull_meV_per_atom": 90, "magnetic_order": "antiferromagnetic"}, "notes_on_the_results": {"notes": ["It isn't an altermagnet, since a translation takes one spin's atoms to the other's, which makes the two spins' bands the same at every k-point. None of the orders that were searched is one."]}}